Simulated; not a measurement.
{"material": "Fddd TiSi₂(010) on I4/mcm Fe₂B(211)", "family": "joints between two conductors", "design": {"substrate": "Fe2B", "film": "TiSi2", "fit": 1}, "method": "One abrupt interface between two stoichiometric slabs in vacuum, at 0 K, with the film strained to the substrate. Indices are on the axes of each space group's standard setting. Each crystal was relaxed beforehand in r²SCAN+rVV10 in VASP. The learned potential PET-MAD ranked its faces and endings, and with D3 chose the arrangement, and but for magnetic metals and some other magnets set the film's thinning and inner displacements and each slab's far face, which DFT holds as they are. r²SCAN+rVV10 in our DFT code (PAW, 480 eV, dipole correction) relaxed up to 6 Å on each side of the interface, and the same atoms of each slab alone, for up to three pairs of endings. The values are those of the pair with the highest work of separation less the cost of its two cuts, which is the potential's less what the bare slabs gain in DFT.", "check_against_measurements": {"summary": "The works were compared with published values for 30 pairs. The 6 pairs of solid elements, whose values rest on estimated surface energies, were 0.27 J/m² off (root mean square), but the 24 of a metal on a carbide, nitride or boride, mostly measured as liquid drops and then raised by 28% (the median by which the solid metals' calculated surface energies exceed their liquids' measured surface tensions), were 1.3 J/m² too high on average, and their differences hardly beat predicting none (1.15 against 1.26 J/m²). The work functions of 41 faces, nearly all of elements, were 0.31 eV off, and 0.11 eV too low on average. Works between other compounds, and the distance, are unchecked. About a fifth of the library was added after this comparison: most of its magnets, ordered alloys and semimetals, every crystal of over 24 atoms, and those with Pr, Nd or a noble gas.", "properties": {"work of separation": {"bar": "missed, with an error in a change of 1.18 J/m², against a bar of 0.45 and 1.44 for predicting no change", "least_change_taken_as_resolved": "1.45 J/m²"}, "contact potential": {"bar": "missed, with an error in a change of 0.41 eV, against a bar of 0.30 and 0.82 for predicting no change", "least_change_taken_as_resolved": "0.45 eV"}}}, "warnings": ["Nothing tests how far the two crystals would react in time, or whether this interface could be grown. Other faces, endings or oxygen contents can give very different values."], "caution": "Some of these results are doubtful; see the notes after them.", "substrate": {"formula": "Fe2B", "space_group": "I4/mcm", "lattice_lengths_A": [5.081, 5.081, 4.226], "face": "(211)", "cells_in_the_ending": 1, "outer_planes_before_relaxing": "FeB, Fe₂ at 0.5 Å, FeB at 0.9 Å, FeB at 2.1 Å", "on_the_relaxed_bare_face": "each element's outermost atom lies at a depth of 0.0 Å for B and 0.1 Å for Fe", "bare_work_function_eV": 4.76}, "film": {"formula": "TiSi2", "space_group": "Fddd", "lattice_lengths_A": [4.777, 8.226, 8.508], "face": "(010)", "cells_in_the_ending": 1, "outer_planes_before_relaxing": "Si, Ti at 0.7 Å, Si at 1.4 Å, Si at 2.1 Å", "on_the_relaxed_bare_face": "each element's outermost atom lies at a depth of 0.0 Å for Si and 0.6 Å for Ti", "note": "The lattice lengths are the unstrained crystal's, and the bare levels the strained film's.", "bare_work_function_eV": 4.56}, "fit": "4 cells of TiSi₂(010) on 3 of Fe₂B(211), with [30-1] along [1-31], in 81.8 Å² and 180 atoms; the film is strained by +2.3% and −1.6% in the plane and −0.1% along its normal", "values": {"work_of_separation_J_per_m2": 3.45, "shortest_distance_across_A": 2.06, "contact_potential_eV": -0.2}, "standard_errors": {}, "definitions": {"work_of_separation_J_per_m2": "The energy to part the interface into two relaxed slabs, with the film still strained.", "shortest_distance_across_A": "The shortest distance between an atom of the substrate and one of the film.", "contact_potential_eV": "The film's work function less the substrate's, on the bare faces that join."}, "search": ["the learned potential PET-MAD, with D3's dispersion, relaxed 32 placings, and has a work of separation of 4.62 J/m² for this one", "Fe₂B ends, before relaxing and in one cell of its face, in FeB, Fe₂ at 0.5 Å, FeB at 0.9 Å, FeB at 2.1 Å", "TiSi₂ ends, before relaxing and in one cell of its face, in Si, Ti at 0.7 Å, Si at 1.4 Å, Si at 2.1 Å", "the potential has no spin, and was given Cr in place of Fe", "in the search, ferromagnetic Fe₂B kept its bulk's structure throughout"], "other_endings": [], "bonding": "shortest distance across 2.06 Å (Si–B, the film's atom first); contacts within 1.17 times their covalent radii and 0.7 Å of both atoms' shortest: Si–B 7.3 per nm² at 2.06–2.25 Å, Si–Fe 23.2 per nm² at 2.21–2.78 Å, Ti–B 2.4 per nm² at 2.25–2.43 Å, Ti–Fe 12.2 per nm² at 2.48–3.11 Å", "structure": {"cell_A": [[-5.123, 6.539, 0.0], [-7.381, -6.539, 0.0], [0.0, 0.0, 38.4]], "symbols": "B Fe Fe Fe Fe B B Fe Fe Fe Fe B B Fe Fe Fe Fe B B Fe Fe Fe Fe B B Fe Fe Fe Fe B B Fe Fe Fe Fe B B Fe Fe Fe Fe B B Fe Fe Fe Fe B B Fe Fe Fe Fe B B Fe Fe Fe Fe B B Fe Fe Fe Fe B B Fe Fe Fe Fe B B Fe Fe Fe Fe B B Fe Fe Fe Fe B B Fe Fe Fe Fe B B Fe Fe Fe Fe B B Fe Fe Fe Fe B B Fe Fe Fe Fe B Si Ti Si Si Ti Si Si Ti Si Si Ti Si Si Ti Si Si Ti Si Si Ti Si Si Ti Si Si Ti Si Si Ti Si Si Ti Si Si Ti Si Si Ti Si Si Ti Si Si Ti Si Si Ti Si Si Ti Si Si Ti Si Si Ti Si Si Ti Si Si Ti Si Si Ti Si Si Ti Si Si Ti Si", "substrate_atoms": 108, "positions_from_the_learned_potential_A": [[-7.68, 2.9, 7.44], [-5.56, 5.92, 7.6], [-5.6, 3.23, 7.94], [-6.67, 1.05, 7.94], [-2.54, -1.64, 8.27], [-4.59, 1.38, 8.44], [-1.49, -0.14, 9.44], [-7.71, 2.87, 9.6], [-7.74, 0.18, 9.94], [-5.6, 4.55, 9.94], [-5.64, 1.86, 10.27], [-2.56, -1.67, 10.44], [-3.63, -3.19, 11.44], [-1.51, -0.17, 11.61], [-6.67, 3.68, 11.94], [-7.74, 1.5, 11.94], [-3.61, -1.19, 12.27], [-5.66, 1.83, 12.44], [-6.73, 0.31, 13.44], [-3.65, -3.21, 13.61], [-4.65, 0.64, 13.94], [-6.67, 5.0, 13.94], [-6.71, 2.31, 14.28], [-3.63, -1.21, 14.44], [-5.66, 3.8, 15.44], [-6.75, 0.28, 15.61], [-7.74, 4.13, 15.94], [-4.65, 1.96, 15.94], [-5.64, 5.8, 16.28], [-6.73, 2.28, 16.44], [-7.8, 0.76, 17.44], [-5.68, 3.78, 17.61], [-5.72, 1.09, 17.94], [-2.62, -1.09, 17.95], [-7.78, 2.76, 18.28], [-5.66, 5.78, 18.44], [-3.52, 2.9, 7.44], [-8.78, -0.62, 7.6], [-8.81, -3.31, 7.94], [-2.5, 1.05, 7.94], [-10.88, -1.64, 8.27], [-7.8, -5.16, 8.44], [-9.83, -0.14, 9.44], [-3.54, 2.87, 9.6], [-3.57, 0.18, 9.94], [-8.81, -1.99, 9.94], [-1.47, 1.86, 10.27], [-10.9, -1.67, 10.44], [-4.59, 3.35, 11.44], [-9.85, -0.17, 11.61], [-9.88, -2.86, 11.94], [-3.57, 1.5, 11.94], [-4.57, 5.35, 12.27], [-1.49, 1.83, 12.44], [-2.56, 0.31, 13.44], [-4.61, 3.33, 13.61], [-7.86, -5.9, 13.94], [-9.88, -1.54, 13.94], [-2.54, 2.31, 14.28], [-4.59, 5.33, 14.44], [-8.87, -2.73, 15.44], [-2.58, 0.28, 15.61], [-3.57, 4.13, 15.94], [-7.86, -4.58, 15.94], [-8.85, -0.73, 16.28], [-2.56, 2.28, 16.44], [-3.63, 0.76, 17.44], [-8.89, -2.76, 17.61], [-1.55, 1.09, 17.94], [-10.96, -1.09, 17.95], [-3.61, 2.76, 18.28], [-8.87, -0.76, 18.44], [-6.73, -3.64, 7.44], [-4.61, -0.62, 7.6], [-4.65, -3.31, 7.94], [-10.84, 1.05, 7.94], [-6.71, -1.64, 8.27], [-8.76, 1.38, 8.44], [-5.66, -0.14, 9.44], [-6.75, -3.67, 9.6], [-11.91, 0.18, 9.94], [-4.65, -1.99, 9.94], [-9.8, 1.86, 10.27], [-6.73, -1.67, 10.44], [-7.8, -3.19, 11.44], [-5.68, -0.17, 11.61], [-5.72, -2.86, 11.94], [-6.79, -5.04, 11.94], [-7.78, -1.19, 12.27], [-9.83, 1.83, 12.44], [-10.9, 0.31, 13.44], [-7.82, -3.21, 13.61], [-8.81, 0.64, 13.94], [-5.72, -1.54, 13.94], [-5.75, -4.23, 14.28], [-7.8, -1.21, 14.44], [-4.7, -2.73, 15.44], [-10.92, 0.28, 15.61], [-6.79, -2.41, 15.94], [-8.81, 1.96, 15.94], [-4.68, -0.73, 16.28], [-5.77, -4.26, 16.44], [-6.85, -5.78, 17.44], [-4.73, -2.76, 17.61], [-9.88, 1.09, 17.94], [-6.79, -1.09, 17.95], [-6.82, -3.78, 18.28], [-4.7, -0.76, 18.44], [-9.46, -2.05, 30.96], [-7.39, -4.65, 30.37], [-7.61, -2.16, 29.52], [-2.18, 2.75, 29.15], [-9.9, -1.33, 28.36], [-7.33, -4.62, 27.61], [-7.7, -2.16, 27.04], [-2.16, 2.75, 26.33], [-9.9, -1.34, 25.62], [-7.34, -4.61, 25.01], [-7.7, -2.17, 24.29], [-2.16, 2.75, 23.52], [-9.88, -1.36, 23.04], [-7.33, -4.62, 22.18], [-12.09, -0.52, 21.69], [-8.72, -3.78, 19.9], [-9.82, -1.29, 20.29], [-6.82, -5.76, 19.54], [-5.77, 1.22, 30.96], [-3.7, -1.38, 30.37], [-3.92, 1.11, 29.52], [-5.87, -0.52, 29.15], [-6.21, 1.93, 28.36], [-3.64, -1.35, 27.61], [-4.01, 1.11, 27.04], [-5.85, -0.52, 26.33], [-6.21, 1.93, 25.62], [-3.65, -1.34, 25.01], [-4.01, 1.11, 24.28], [-5.86, -0.53, 23.54], [-6.21, 1.93, 23.03], [-3.68, -1.35, 22.27], [-8.36, 2.73, 21.43], [-5.73, -0.41, 20.41], [-6.03, 2.19, 20.28], [-3.49, -1.94, 19.8], [-1.36, -0.42, 30.96], [-4.42, 3.53, 30.37], [-12.02, -0.52, 29.52], [-6.59, 4.38, 29.15], [-1.8, 0.3, 28.36], [-4.36, 3.56, 27.61], [-4.73, 6.02, 27.04], [-6.57, 4.38, 26.33], [-1.81, 0.29, 25.62], [-4.37, 3.56, 25.01], [-12.1, -0.51, 24.31], [-6.57, 4.39, 23.7], [-1.81, 0.33, 23.02], [-4.36, 3.58, 22.26], [-4.02, 1.1, 21.58], [-6.6, 4.42, 21.35], [-1.9, 0.19, 20.3], [-4.74, 4.35, 19.74], [-5.05, -3.69, 30.96], [-8.11, 0.26, 30.37], [-8.33, 2.75, 29.52], [-10.28, 1.11, 29.15], [-5.49, -2.97, 28.36], [-8.05, 0.29, 27.61], [-8.42, 2.75, 27.04], [-10.26, 1.11, 26.33], [-5.5, -2.98, 25.62], [-8.06, 0.29, 25.01], [-8.42, 2.75, 24.3], [-10.25, 1.1, 23.61], [-5.5, -2.99, 23.04], [-8.02, 0.31, 22.24], [-7.65, -2.12, 21.62], [-10.13, 1.12, 21.16], [-5.62, -3.11, 20.27], [-7.93, 0.65, 19.58]], "relaxed_positions_A": [[-7.68, 2.9, 7.44], [-5.56, 5.92, 7.6], [-5.6, 3.23, 7.94], [-6.67, 1.05, 7.94], [-2.54, -1.64, 8.27], [-4.59, 1.38, 8.44], [-1.49, -0.14, 9.44], [-7.71, 2.87, 9.6], [-7.74, 0.18, 9.94], [-5.6, 4.55, 9.94], [-5.64, 1.86, 10.27], [-2.56, -1.67, 10.44], [-3.63, -3.19, 11.44], [-1.51, -0.17, 11.61], [-6.67, 3.68, 11.94], [-7.74, 1.5, 11.94], [-3.61, -1.19, 12.27], [-5.66, 1.83, 12.44], [-6.73, 0.31, 13.44], [-3.65, -3.2, 13.61], [-4.65, 0.67, 13.95], [-6.66, 4.99, 13.96], [-6.71, 2.31, 14.29], [-3.6, -1.17, 14.42], [-5.69, 3.77, 15.48], [-6.75, 0.28, 15.62], [-7.76, 4.13, 15.96], [-4.62, 1.94, 16.02], [-5.65, 5.8, 16.23], [-6.75, 2.27, 16.49], [-7.84, 0.72, 17.4], [-5.73, 3.75, 17.65], [-5.78, 1.04, 18.02], [-2.57, -1.03, 17.87], [-7.85, 2.68, 18.34], [-5.67, 5.9, 18.37], [-3.52, 2.9, 7.44], [-8.78, -0.62, 7.6], [-8.81, -3.31, 7.94], [-2.5, 1.05, 7.94], [-10.88, -1.64, 8.27], [-7.8, -5.16, 8.44], [-9.83, -0.14, 9.44], [-3.54, 2.87, 9.6], [-3.57, 0.18, 9.94], [-8.81, -1.99, 9.94], [-1.47, 1.86, 10.27], [-10.9, -1.67, 10.44], [-4.59, 3.35, 11.44], [-9.85, -0.17, 11.61], [-9.88, -2.86, 11.94], [-3.57, 1.5, 11.94], [-4.57, 5.35, 12.27], [-1.49, 1.83, 12.44], [-2.56, 0.31, 13.44], [-4.61, 3.33, 13.63], [-7.87, -5.89, 13.92], [-9.87, -1.54, 13.95], [-2.55, 2.31, 14.26], [-4.56, 5.36, 14.41], [-8.92, -2.76, 15.49], [-2.6, 0.33, 15.64], [-3.62, 4.15, 15.96], [-7.84, -4.56, 15.89], [-8.87, -0.74, 16.19], [-2.53, 2.38, 16.43], [-3.69, 0.68, 17.61], [-8.96, -2.68, 17.67], [-1.56, 1.21, 17.93], [-10.99, -1.05, 17.93], [-3.56, 2.66, 18.44], [-8.86, -0.66, 18.21], [-6.73, -3.64, 7.44], [-4.61, -0.62, 7.6], [-4.65, -3.31, 7.94], [-10.84, 1.05, 7.94], [-6.71, -1.64, 8.27], [-8.76, 1.38, 8.44], [-5.66, -0.14, 9.44], [-6.75, -3.67, 9.6], [-11.91, 0.18, 9.94], [-4.65, -1.99, 9.94], [-9.8, 1.86, 10.27], [-6.73, -1.67, 10.44], [-7.8, -3.19, 11.44], [-5.68, -0.17, 11.61], [-5.72, -2.86, 11.94], [-6.79, -5.04, 11.94], [-7.78, -1.19, 12.27], [-9.83, 1.83, 12.44], [-10.9, 0.31, 13.44], [-7.83, -3.19, 13.61], [-8.82, 0.66, 13.94], [-5.69, -1.54, 13.94], [-5.75, -4.22, 14.25], [-7.76, -1.16, 14.39], [-4.72, -2.75, 15.45], [-10.92, 0.3, 15.6], [-6.81, -2.35, 15.95], [-8.82, 1.95, 15.96], [-4.7, -0.72, 16.22], [-5.72, -4.2, 16.39], [-6.89, -5.78, 17.37], [-4.71, -2.73, 17.61], [-9.97, 1.17, 18.11], [-6.76, -1.2, 18.16], [-6.87, -3.76, 18.06], [-4.65, -0.72, 18.3], [-9.42, -2.12, 30.98], [-7.36, -4.71, 30.39], [-7.57, -2.22, 29.54], [-2.15, 2.68, 29.17], [-9.86, -1.4, 28.38], [-7.3, -4.68, 27.63], [-7.67, -2.22, 27.06], [-2.13, 2.68, 26.35], [-9.87, -1.41, 25.64], [-7.31, -4.67, 25.03], [-7.66, -2.22, 24.28], [-2.13, 2.69, 23.52], [-9.84, -1.43, 22.97], [-7.31, -4.67, 22.13], [-12.0, -0.56, 21.63], [-8.57, -3.7, 19.87], [-9.74, -1.31, 20.19], [-6.88, -5.55, 19.52], [-5.73, 1.15, 30.98], [-3.67, -1.44, 30.39], [-3.88, 1.05, 29.54], [-5.84, -0.59, 29.17], [-6.17, 1.87, 28.38], [-3.61, -1.41, 27.63], [-3.98, 1.05, 27.06], [-5.82, -0.59, 26.35], [-6.18, 1.86, 25.64], [-3.62, -1.41, 25.03], [-3.97, 1.05, 24.3], [-5.82, -0.57, 23.52], [-6.16, 1.88, 23.02], [-3.63, -1.42, 22.24], [-8.35, 2.69, 21.38], [-5.77, -0.56, 20.67], [-6.0, 2.06, 20.27], [-3.45, -1.94, 19.68], [-1.32, -0.48, 30.98], [-4.38, 3.46, 30.39], [-11.98, -0.59, 29.54], [-6.55, 4.32, 29.17], [-1.77, 0.23, 28.38], [-4.32, 3.49, 27.63], [-4.69, 5.95, 27.06], [-6.53, 4.32, 26.35], [-1.77, 0.23, 25.64], [-4.33, 3.5, 25.03], [-12.05, -0.58, 24.31], [-6.53, 4.34, 23.65], [-1.78, 0.28, 22.99], [-4.31, 3.5, 22.21], [-3.99, 1.0, 21.58], [-6.56, 4.35, 21.26], [-1.83, 0.19, 20.26], [-4.75, 4.37, 19.68], [-5.01, -3.75, 30.98], [-8.07, 0.19, 30.39], [-8.29, 2.68, 29.54], [-10.24, 1.05, 29.17], [-5.46, -3.03, 28.38], [-8.02, 0.22, 27.63], [-8.38, 2.68, 27.06], [-10.23, 1.05, 26.35], [-5.46, -3.04, 25.64], [-8.02, 0.23, 25.03], [-8.38, 2.69, 24.29], [-10.22, 1.05, 23.58], [-5.47, -3.04, 22.99], [-7.99, 0.26, 22.23], [-7.62, -2.15, 21.58], [-10.13, 1.06, 21.09], [-5.58, -3.17, 20.19], [-7.95, 0.58, 19.58]], "largest_force_eV_per_A": 0.05}, "notes_on_the_results": {"warnings": ["The joined cell has rearranged, moving an atom of Si in TiSi₂ by 1.4 Å, and another search could end elsewhere."]}, "run_times": ["structure search with the learned potential PET-MAD and D3 (180 atoms): 391 s on 16 vCPUs (AMD EPYC).", "r²SCAN+rVV10 relaxation of a slab in our DFT code, 3 runs (72 to 180 atoms): 57 to 2,431 s each on 16 vCPUs (AMD EPYC).", "r²SCAN+rVV10 single point of a slab in our DFT code (180 atoms): 611 s on 60 vCPUs (Intel Xeon).", "r²SCAN+rVV10 single point of a slab in our DFT code, 2 runs (72 to 108 atoms): 22 to 294 s each on 16 vCPUs (AMD EPYC)."]}